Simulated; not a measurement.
{"formula": "La2RhIr3As4", "space_group": "P-4m2", "property": "Bader charges", "method": {"name": "r²SCAN, with Bader's analysis of the density", "program": "our DFT code", "known_error": "In our tests on over 100 crystals, our DFT code's and VASP's mean charges of an element differed by 0.01 e in the median, and by about 0.3 e at most, in perchlorates, where our DFT code's match a calculation with all the electrons."}, "notes": ["Sites are numbered by element in the order of the structure's list, and are given only where an element's atoms differ by 0.05 e or more.", "A Bader charge is not an oxidation state: in a salt it's usually smaller, and in an alloy it also counts how the atoms share the space.", "Our own script averages the atoms' charges, and gives any maximum of the density on a bond between two like atoms of a non-metal or metalloid to those atoms.", "Electrons between the atoms, as in an electride, count as an atom's unless the density has a maximum there.", "The values leave out spin–orbit coupling.", "The remaining notes are on the crystal's structure and ground state.", "The magnetic orders were compared without spin–orbit coupling, which is strong on Rh, and can change which is lowest."], "caution": "The crystal's structure or ground state is in some doubt; see the notes after the results.", "structure": {"cell": {"a": 4.363, "c": 9.847}, "sites": [["La", "2g", 0, 0.5, 0.2554], ["Rh", "1a", 0, 0, 0], ["Ir", "1b", 0.5, 0.5, 0], ["Ir", "2g", 0, 0.5, 0.6148], ["As", "1c", 0.5, 0.5, 0.5], ["As", "1d", 0, 0, 0.5], ["As", "2g", 0, 0.5, 0.8657]], "relaxed_in": "r²SCAN", "starting_structure": "a calculated one from the Alexandria database"}, "values": {"mean_charges_e": {"La": 1.61, "Rh": -0.34, "Ir": -0.78, "As": -0.14}, "charges_of_unlike_sites_e": {"Ir1": -0.68, "Ir2": -0.83, "As1": -0.06, "As2": -0.06, "As3": -0.22}, "mean_basin_volumes_Å3": {"La": 20.3, "Rh": 18.2, "Ir": 20.7, "As": 16.6}}, "ground_state": {"method": "r²SCAN", "program": "our DFT code", "energy_above_hull_meV_per_atom": 2, "magnetic_order": "ferromagnetic", "kind_of_order_is_decided_in_this_method": false}, "notes_on_the_results": {"notes": ["The remaining notes are on the crystal's structure and ground state.", "The magnetic order is undecided, since the lowest states are too close to rank with confidence. DFT often gives a metal weak moments that the real one lacks, so this one's may not be real."]}, "run_times": {"this_property": ["Our DFT code, r²SCAN single point with Bader charges (10 atoms, 512 k-points, spin-polarised): 36 s on 16 vCPUs (AMD EPYC)."]}}